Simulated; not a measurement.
{"formula": "MnO", "space_group": "Fm-3m", "property": "a magnetic insulator's quasiparticle gap, and each spin's band edges", "method": {"name": "spin-polarised G₀W₀, starting from the crystal as relaxed in r²SCAN+U (U = 1.7 eV on Mn)", "program": "VASP 6.6.1; our DFT code", "settings": {"start": "r²SCAN+U"}, "as_run": ["The shifts are those of like states in PBEsol+U, at the edges' k-points and others near them in energy. They are found in a fixed potential, so any reordering of the d orbitals is left out."], "by_quantity": ["band gap, least direct gap: G₀W₀ from r²SCAN+U", "band gap: G₀W₀ from r²SCAN+U with spin–orbit coupling"], "spin_orbit_shift_from": {"band gap": "PBEsol+U"}, "in_general": "One step of many-body perturbation theory corrects each spin's band edges, in the ground state's magnetic order. Multiplets and phonons are left out, as is spin–orbit coupling unless named. Against 15 magnets' measured, mostly optical gaps, G₀W₀ from r²SCAN missed by 0.35 eV on average. From HSE06 it was near for Mn²⁺, and otherwise 0.8–1.8 eV too wide. In one more, nearly gapless in r²SCAN, both were far too narrow. VASP calculates every self-energy. Our own scripts extrapolate its results in mesh and basis, carry the basis's effect from state to state by a fit, interpolate between k-points, and add spin–orbit shifts from r²SCAN+U, or else PBEsol+U.", "caveats": ["In tests on several magnets, a second GW code with other pseudopotentials gave gaps up to 0.6 eV wider or narrower, which the stated numerical error doesn't cover."]}, "notes": ["G₀W₀ from r²SCAN+U, by VASP, on its structure and magnetic order from r²SCAN+U, with the screening's full dependence on frequency and without spin–orbit coupling or phonons. The start has a U of 1.7 eV on Mn, on which the result depends. G₀W₀'s self-energy takes that term's place."], "caution": "Some of these results are doubtful; see the notes after them.", "values": {"band_gap_by_G₀W₀_from_r²SCAN+U_in_eV": 3.1, "least_direct_gap_within_one_spin_by_G₀W₀_from_r²SCAN+U_in_eV": 3.65, "splitting_of_the_conduction_edge_between_the_spins_by_G₀W₀_from_r²SCAN+U_in_eV": 0, "splitting_of_the_valence_edge_between_the_spins_by_G₀W₀_from_r²SCAN+U_in_eV": 0, "edges_in_opposite_spins_by_G₀W₀_from_r²SCAN+U": false, "band_gap_of_the_r²SCAN+U_run_from_which_G₀W₀_starts_in_eV": 2.02, "margin_from_the_conduction_edge_up_to_the_lowest_empty_d_level_by_G₀W₀_from_r²SCAN+U_in_eV": 2.04, "band_gap_by_G₀W₀_from_r²SCAN+U_with_spin–orbit_coupling_in_eV": 3.1, "splitting_of_the_conduction_edge_between_the_spins_by_G₀W₀_from_r²SCAN+U_with_spin–orbit_coupling_in_eV": 0, "margin_from_the_conduction_edge_up_to_the_lowest_empty_d_level_by_G₀W₀_from_r²SCAN+U_with_spin–orbit_coupling_in_eV": 2.04}, "structure": {"cell": {"a": 4.442}, "sites": [["Mn", "4a", 0, 0, 0], ["O", "4b", 0.5, 0.5, 0.5]], "relaxed_in": "r²SCAN+U (U = 1.7 eV on Mn)", "starting_structure": "a measured one from the Crystallography Open Database"}, "notes_on_the_results": {"notes": ["Band gap by G₀W₀: 3.10 eV, indirect. The least direct gap is 3.65 eV. That is in the zone of the magnetic cell, which is twice as large as the crystal's primitive cell and folds its bands.", "By their charge within the atoms' spheres, the states at the top are 49% Mn d and 41% O p, and those at the bottom 22% O s and 17% Mn s. At the bottom, most of the charge lies between the spheres. At the k-points that were calculated, the lowest empty level with 35% or more of its charge in d orbitals lies 2.04 eV above the bottom. It has 63% in them, with most on Mn. In r²SCAN+U that margin is 1.42 eV. In these runs r²SCAN+U's own gap is 2.02 eV. The electrons' permittivity ε∞, in the RPA on r²SCAN+U's orbitals, is 4.8 on the finest mesh, and 4.3 on the one before. The quasiparticles' weights Z are 0.75 at the top and 0.81 at the bottom.", "Convergence: meshes of 16 and 32 k-points, with the screening and the empty bands cut off at 100 eV, put the two edge states 2.69 eV apart. Extrapolating the mesh changes that by −0.05 eV, and extrapolating the basis by +0.46 eV. These steps are numerical, and only their sum is G₀W₀'s gap. The basis's effect was found on a coarse mesh, with cutoffs of up to 400 eV, and carried to these states by a fit on their orbitals. The gap's numerical error is about ±0.10 eV, mostly from the k-mesh.", "With spin–orbit coupling and the spins along c, the gap is 3.10 eV and the lowest empty d level lies 2.04 eV above the bottom. The shifts are those of like states in PBEsol+U, at the edges' k-points and others near them in energy. They are found in a fixed potential, so any reordering of the d orbitals is left out. Self-consistent r²SCAN+U was tried first, but didn't finish, or didn't reach this state or find its like levels."], "on_the_method": {"caveats": ["Its least direct gap is in the zone of its magnetic cell, which is larger than the crystal's primitive cell and folds its bands, so an indirect gap can appear direct.", "The gap's numerical error is about ±0.10 eV, mostly from the k-mesh."], "uncertainty_of_the_calculation": {"band gap": "0.1 eV"}}}, "run_times": {"this_calculation": ["Our DFT code, r²SCAN+U single point with band energies (4 atoms, 864 k-points, bands at 4 k-points, spin-polarised): 3 s on 4 vCPUs (AMD EPYC)."]}}